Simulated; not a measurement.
{"formula": "ZrPt12In3", "space_group": "P4/mmm", "property": "optical response and colour of a metal", "method": {"name": "r²SCAN", "program": "dft", "known_error": "In our tests on 21 metals, its reflectance near 633 nm missed the measured one by 4 percentage points in the median, but by 19 to 28 in copper, TiN and AuAl₂, and in an earlier test by 38 in VN."}, "notes": ["The spectrum is that of independent particles, without local fields or spin–orbit coupling. The free electrons' damping isn't calculated, but taken as 0.1 eV. The transitions between bands are smeared by 0.1 eV, and their lifetimes, which would smooth peaks and dips, are left out.", "A reflectance is a flat surface's at normal incidence, and the colour is that of its mirror reflection in daylight. They and ε are means over polarisations. The film is free-standing and has that mean ε, and the sunlight is AM1.5G. The sphere is far smaller than the wavelength, and a value for a range is a mean over photon energy.", "The lowest plasmon is taken as the first energy at which ε₁ rises through zero with an ε₂ under 2, or under 5 if that zero is sharp. The strongest peak of energy loss can lie far higher. Over 8 eV ε₁ often grazes zero, so the plasmon can be many eV wide, and another zero could have counted. Its energy hasn't been tested against measurement."], "values": {"unscreened_plasma_energy_of_free_electrons_eV": 3.52, "least_unscreened_plasma_energy_over_polarisations_eV": 2.96, "polarisation_of_plasmon_and_onset": "across c", "lowest_plasmon_eV": 22.91, "interband_onset_eV": null, "reflectance_percent": {"450 nm": 59, "550 nm": 66, "633 nm": 62, "650 nm": 61}, "permittivity_at_633_nm": {"ε1": 6.4, "ε2": 39}, "interband_ε2": {"0.5 eV": 49, "0.75 eV": 40, "1 eV": 30, "1.25 eV": 25, "1.5 eV": 31, "2 eV": 39, "3 eV": 18, "5 eV": 7.6}, "colour_CIELAB": {"L*": 84, "a*": -5, "b*": 4, "C*": 6}, "sunlight_absorbed_by_an_opaque_piece_percent": 40, "daylight_through_a_10_nm_film_percent": 11, "width_of_hyperbolic_range_eV": 0.0, "absorption_of_a_small_sphere_in_water_um2_per_um3": {"400 to 700 nm": 11, "700 to 1350 nm": 3.4}, "mean_interband_ε2_from_800_to_2500_nm": 34}, "structure": {"cell": {"a": 4.019, "c": 16.041}, "sites": [["Zr", "1a", 0, 0, 0], ["Pt", "1c", 0.5, 0.5, 0], ["Pt", "1d", 0.5, 0.5, 0.5], ["Pt", "2h", 0.5, 0.5, 0.2495], ["Pt", "4i", 0, 0.5, 0.1232], ["Pt", "4i", 0, 0.5, 0.3753], ["In", "1b", 0, 0, 0.5], ["In", "2g", 0, 0, 0.252]], "relaxed_in": "r²SCAN", "starting_structure": "a calculated one from the Alexandria database"}, "ground_state": {"method": "r²SCAN", "program": "dft", "energy_above_hull_meV_per_atom": 0, "magnetic_order": "none"}, "notes_on_the_results": {"notes": ["The free electrons' plasma energy is 3.52 eV (3.8 across c and 3.0 along c). The plasmon is given for light polarised across c, where the crystal conducts best. That polarisation's ε₁ first rises through zero at 0.80 eV, but with an ε₂ of 33 that is too damped to count as a plasmon. The lowest zero that is sharp, or has little loss, is the plasmon at 22.91 eV.", "Up to 8 eV, the mean ε₂ of the transitions between bands has a local peak of 39 at 2.0 eV. For light polarised across c, the ε₂ of the transitions between bands is already over 1 at 0.3 eV, the lowest energy that is looked at, so no onset is given. A clear window, in which it stays under 1 just above the plasmon, is looked for only where the plasmon lies under 5 eV.", "The absorption of a small sphere of it in water has no strong, clear peak between 0.5 and 5 eV, but rises to 66 μm² per μm³ by 5 eV. The sphere's plasmon needs ε₁ near −3.5 and a small ε₂.", "From 6.95 eV to 7.32 eV, ε₁ is negative for one polarisation and positive for another, and that is the widest of several such stretches. But to count as hyperbolic it has to be larger in size than ε₂ in both, and no such range is 0.05 eV wide. Within that stretch it comes nearest at 7.13 eV, where ε is −0.28 + 5.8i across c and 0.29 + 5.9i along c."]}, "run_times": {"this_property": ["r²SCAN single point with independent-particle optics (16 atoms, 256 k-points, 128-point k-mesh for the optics, 280 bands, k·p interpolation between the k-points): 3.2 min on 4 vCPUs (AMD EPYC)."]}}